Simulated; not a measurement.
{"formula": "C5H11CoNO7S", "space_group": "P2_1", "property": "effective masses", "method": {"name": "r²SCAN+rVV10 without spin–orbit coupling or phonons, as the bare bands' conductivity masses, averaged over each edge's carriers at 300 K", "program": "The DFT code and BoltzTraP2 26.3.1", "known_error": "We have no test on magnets or on bands as narrow as its electrons' and holes', whose masses depend strongly on the functional, and whose real carriers often hop as small polarons."}, "notes": ["A carrier's mass is the harmonic mean over directions.", "The distance to the next band is the least at one k-point, among the states within 0.1 eV of the edge.", "A density-of-states mass is that of one band with both spins which would hold as many carriers.", "The moments are held in their order, which a real crystal may have lost at 300 K. Another order, even of nearly the same energy, can halve or double a heavy mass.", "Values are capped at 50 mₑ. A heavier mass is only rough, and the interpolation's noise can make it far too light.", "Coordinates of k are in the reciprocal axes of the conventional cell.", "The remaining notes are on the crystal's structure and ground state.", "Without a U, the gap in r²SCAN+rVV10 of a compound with moments on an open d shell can be several times too narrow.", "r²SCAN+rVV10 can choose the wrong magnetic order, or give one to a crystal that really has none."], "caution": "Some of these results are doubtful; see the notes after them.", "values": {"electron_mass_mₑ": "over 50", "electron_masses_by_direction_mₑ": {"along b": "over 50", "at 16° from c": "over 50", "at 16° from the normal to the bc plane": "over 50"}, "electron_density_of_states_mass_mₑ": 18, "effective_density_of_conduction_states_at_300_K_per_cm3": 1.9e+21, "conduction_bottom_at": "zone-boundary point k = (0, 0, 0.5)", "distance_to_the_next_conduction_band_of_its_spin_eV": 0.0, "distance_to_the_conduction_bottom_of_the_other_spin_eV": 1.29, "hole_mass_mₑ": "over 50", "hole_masses_by_direction_mₑ": {"along a": "over 50", "along b": "over 50", "normal to the ab plane": "over 50"}, "hole_density_of_states_mass_mₑ": 22, "effective_density_of_valence_states_at_300_K_per_cm3": 2.6e+21, "valence_top_at": "zone-boundary point k = (0, 0.5, 0)", "distance_to_the_next_valence_band_of_its_spin_eV": 0.0, "distance_to_the_valence_top_of_the_other_spin_eV": 0.37}, "structure": {"cell": {"a": 5.178, "b": 9.645, "c": 9.56, "beta": 103.63}, "sites": [["N", "2a", 0.1662, -0.0008, 0.229], ["H", "2a", 0.0626, 0.7061, 0.1552], ["H", "2a", 0.0244, 0.9828, 0.0056], ["H", "2a", 0.2186, 0.3472, 0.2452], ["H", "2a", 0.2618, 0.1122, 0.7122], ["H", "2a", 0.3245, 0.9509, 0.2028], ["H", "2a", 0.2688, 0.6459, 0.284], ["H", "2a", 0.3852, 0.2442, 0.1383], ["H", "2a", 0.3854, 0.9349, 0.6026], ["H", "2a", 0.4704, 0.1157, 0.3604], ["H", "2a", 0.4576, 0.34, 0.4874], ["H", "2a", 0.5362, 0.5329, 0.1696], ["Co", "2a", 0.019, 0.8684, 0.3714], ["C", "2a", 0.0419, 0.5232, 0.9019], ["C", "2a", 0.1097, 0.1571, 0.4239], ["C", "2a", 0.2273, 0.2458, 0.1963], ["C", "2a", 0.2601, 0.1284, 0.3065], ["C", "2a", 0.3107, 0.4598, 0.8983], ["O", "2a", 0.0473, 0.5685, 0.5487], ["O", "2a", 0.1652, 0.2718, 0.4897], ["O", "2a", 0.0883, 0.6856, 0.258], ["O", "2a", 0.3246, 0.3864, 0.7903], ["O", "2a", 0.3643, 0.8677, 0.5228], ["O", "2a", 0.4285, 0.0615, 0.7279], ["O", "2a", 0.5036, 0.4865, 1.0003], ["S", "2a", 0.0944, 0.7118, 0.9231]], "relaxed_in": "r²SCAN+rVV10", "starting_structure": "a measured one from the Crystallography Open Database"}, "ground_state": {"method": "r²SCAN+rVV10", "program": "dft", "energy_above_hull_meV_per_atom": 138, "magnetic_order": "ferromagnetic", "kind_of_order_is_decided_in_this_method": false}, "notes_on_the_results": {"notes": ["Electrons, whose edge lies at the zone-boundary point k = (0, 0, 0.5): 51 mₑ along b, 790 at 16° from c and 1400 at 16° from the normal to the bc plane, with a harmonic mean of 140. Their density-of-states mass, that of one band with both spins which would hold as many carriers as all their valleys do, is 18.0 mₑ. At the edge's own wavevector, the next band of its spin lies 0.05 eV higher. Among the states within 0.1 eV of the edge, that vertical distance falls to zero. The other spin's edge lies about 1.29 eV higher.", "The valence band comes within 0.02 eV of its top at the zone-boundary point k = (0, 0, 0.5) too.", "Holes, whose edge lies at the zone-boundary point k = (0, 0.5, 0): 82 mₑ along a, 240 along b and 1100 normal to the ab plane, with a harmonic mean of 170. Their band comes within 0.02 eV of that edge at the zone-boundary point k = (0, 0, 0.5), where the gap counts as direct. Their density-of-states mass, that of one band with both spins which would hold as many carriers as all their valleys do, is 21.9 mₑ. Two bands of one spin meet at the edge. The other spin's edge lies about 0.37 eV lower.", "HSE06 puts the valence top at zone-boundary point k = (0, 0, 0.5), so the holes' masses may differ from these.", "The gap of these bands, 1.72 eV, is well under HSE06's, 4.76, but HSE06 can overstate the gaps of such compounds, so either may be the nearer.", "The remaining notes are on the crystal's structure and ground state.", "The crystal's relaxation moved far from the starting structure.", "Its volume ends 6% smaller than in the measured structure from which it began. The calculation leaves out thermal and zero-point expansion.", "The magnetic order is undecided, since the lowest states are too close to rank with confidence."]}, "run_times": {"this_property": ["r²SCAN+rVV10 single point with band energies, 5 runs (52 atoms, 96 k-points, spin-polarised): from 71 s (bands at 1 k-point) to 8.0 min (bands at 320 k-points) on 16 vCPUs (AMD EPYC), summing to 18 min.", "BoltzTraP2, band interpolation and Boltzmann transport (52 atoms, 7 bands, 44 irreducible k-points): 4 s on 4 vCPUs (AMD EPYC).", "Together these used 4.8 vCPU-hours."]}}